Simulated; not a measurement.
{"formula": "Zr2NiRh5", "space_group": "Pbam", "property": "electric field gradients and quadrupole couplings", "method": {"name": "r²SCAN", "program": "dft", "known_error": "In our tests on 74 crystals, 83 quadrupole couplings of various elements lay typically 10% from the measured ones, and within 25% four times in five, though small ones can be far off."}, "caution": "Some of these results are doubtful; see the notes after them.", "structure": {"cell": {"a": 5.502, "b": 10.99, "c": 3.922}, "sites": [["Zr", "4g", 0.243, 0.3745, 0], ["Ni", "2b", 0, 0, 0.5], ["Rh", "2d", 0, 0.5, 0.5], ["Rh", "4g", 0.2379, 0.1221, 0], ["Rh", "4h", 0.0096, 0.7512, 0.5]], "relaxed_in": "r²SCAN", "starting_structure": "a guess, made by putting other elements into another crystal's structure, and relaxing or resizing it with learned potentials"}, "values": {"sites": null}, "ground_state": {"method": "r²SCAN", "program": "dft", "energy_above_hull_meV_per_atom": 6, "magnetic_order": "none"}, "notes_on_the_results": {"notes": ["The gradients are for atoms at rest. Vzz is the tensor's principal value of largest size, in 10²¹ V/m², and η its asymmetry. C_Q is the size of eQVzz/h, for ⁶¹Ni, which has spin 3/2 and Q = +162 mb (Stone, IAEA, INDC(NDS)-0833, 2021). A site's number counts its element's sites in the structure's order. None is given as a value, since a gradient at Ni didn't settle.", "The gradient at Ni didn't settle, since its Vzz of about +0.21 changes by 0.16 on a coarser mesh of k-points.", "Vzz at other sites: Zr −0.26 (with η = 0.92, so of unsure sign), Rh1 −5.09, Rh2 −5.13, Rh3 −4.94. Vzz at Zr is unsure, since it changes much with the k-points.", "At another element's site that isn't called unsure, a coarser mesh of k-points may change the gradient by up to a quarter, or by 0.04 × 10²¹ V/m² where it is small."]}, "run_times": {"this_property": ["r²SCAN single point with electric field gradients, 2 runs (16 atoms): 24 s (378 k-points) and 33 s (800 k-points) on 16 vCPUs (AMD EPYC)."]}}